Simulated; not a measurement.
{"formula": "La6TcO12", "space_group": "R-3", "property": "relaxed structure and formation energy", "method": {"name": "r²SCAN", "program": "dft", "known_error": "On oxides and halides in our tests, it missed measured formation enthalpies by 0.07 eV per atom and volumes by 1% on average. Its competing phases and elements may have used any of our builds. Put on one zero, their energies agreed within 0.13 meV per atom in nine of ten, but about one magnetic run in fifty ended in another state."}, "notes": ["A learned potential took the relaxation's first steps, and DFT finished it. No distortion of lower symmetry was looked for, except any that an order of spins or orbitals brings, so the crystal may be unstable against one.", "The hull is built from a list of measured and predicted phases of these elements, in the same method. Most of those were relaxed by a learned potential and then loosely by DFT, which in a few left the potential's cell as it was.", "In our tests the cohesive energies of 22 transition metals missed by 0.4 eV per atom on average, and a compound carries its elements' errors in proportion.", "The density takes Tc's mass number as 98.", "A label such as O1 counts that element's sites, in the structure's order.", "The formation energy is relative to double hcp La, hcp Tc and O₂ molecules.", "Our list of phases has no other structure of this formula, so none was compared.", "Technetium has no stable isotope, so this crystal is radioactive.", "r²SCAN can choose the wrong magnetic order, or give one to a crystal that really has none."], "caution": "Some of these results are doubtful; see the notes after them.", "structure": {"cell": {"a": 10.288, "c": 9.93}, "sites": [["La", "18f", 0.0484, 0.2565, 0.6489], ["Tc", "3a", 0, 0, 0], ["O", "18f", 0.0379, 0.228, 0.4048], ["O", "18f", 0.0407, 0.1762, 0.8951]], "relaxed_in": "r²SCAN", "before_relaxation": {"source": "a calculated one from the Open Quantum Materials Database", "space_group": "R-3", "cell": {"a": 10.24, "c": 9.888}, "sites": [["La", "18f", 0.0482, 0.2566, 0.6488], ["Tc", "3a", 0, 0, 0], ["O", "18f", 0.0381, 0.2271, 0.4043], ["O", "18f", 0.0405, 0.1781, 0.893]]}}, "values": {"formation_energy_eV_per_atom": -3.278, "energy_above_hull_meV_per_atom": 6, "cohesive_energy_eV_per_atom": 6.64, "band_gap_eV": 0.33, "gap_is_direct": false, "least_direct_gap_eV": 0.38, "density_g_per_cm3": 6.15, "volume_Å3_per_atom": 15.97, "magnetic_order": "ferromagnetic", "kind_of_order_is_decided_in_this_method": false, "net_moment_μB_per_formula_unit": 1.0, "dimensions_of_bonding": 3, "is_polar": false, "nearest_neighbours_Å": {"Tc–O": 1.95, "La–O": 2.33}, "neighbours": {"La": "7 O at 2.33 to 2.75 Å", "Tc": "6 O at 1.95 Å [TcO₆ octahedron, angles 86 to 94°]", "O1": "4 La at 2.33 to 2.44 Å", "O2": "1 Tc at 1.95 Å and 3 La (1 at 2.57, 1 at 2.61 and 1 at 2.75 Å)"}, "shortest_distances_of_other_pairs_Å": {"La–Tc": 3.75, "La–La": 3.76}, "lowest_mixture_of_other_formulas": [{"formula": "La2O3", "space_group": "P-3m1", "share_of_atoms": 0.461, "formation_energy_eV_per_atom": -3.683, "structure_is_from": "the Materials Project"}, {"formula": "La3TcO8", "space_group": "Cmcm", "share_of_atoms": 0.316, "formation_energy_eV_per_atom": -2.936, "structure_is_by_analogy": true}, {"formula": "La4Tc2O11", "space_group": "P4_2/n", "share_of_atoms": 0.224, "formation_energy_eV_per_atom": -2.955, "structure_is_by_analogy": true}], "energy_above_that_mixture_meV_per_atom": 6}, "notes_on_the_results": {"notes": ["The lowest orders that were compared lie within 1 meV per magnetic atom of each other, so in this method the crystal would order only below about 10 K, if at all, unless other pairs of spins couple more strongly.", "Through its 7 O, La shares edges with 8 La and 1 Tc, and corners with 2 La and 1 Tc. Through its 6 O, Tc shares edges with 6 La, and corners with 6 La.", "The relaxed crystal is itself among the listed phases, one from OQMD.", "The magnetic order is undecided, since the lowest states are too close to rank with confidence.", "The gap depends on the order: in r²SCAN and on the same k-points, another state, with opposed spins and no net moment, has a gap that is 0.06 eV wider.", "The band gap is indirect, from Γ to the zone-boundary point k = (0.5, 0, 0.5). Both edges of the gap belong to the majority spin. The least direct gap within one spin lies at a point near k = (0.21, −0.01, 0.3). Here k is in the reciprocal axes of the conventional cell.", "Without a U, the gap in r²SCAN of a compound with moments on an open d shell can be several times too narrow."]}, "run_times": {"relaxation_and_ground_state": ["The learned potential PET-MAD, first guess at the structure, which DFT may not use (19 atoms): 12 s on 4 vCPUs (AMD EPYC).", "r²SCAN single point, 2 runs (19 atoms, spin-polarised): 38 s (54 k-points) and 50 s (160 k-points) on 4 vCPUs (Intel Xeon Platinum 8375C).", "r²SCAN single point, 2 runs (spin-polarised): 14 s (19 atoms, 162 k-points) and 49 s (38 atoms, 80 k-points) on 16 vCPUs (AMD EPYC).", "r²SCAN relaxation (19 atoms, 81 k-points, spin-polarised, 6 steps): 10 s on 16 vCPUs (AMD EPYC).", "r²SCAN single point (19 atoms, 81 k-points, light settings): 8 s on 4 vCPUs (AMD EPYC).", "r²SCAN single point, 7 runs (spin-polarised, light settings): from 5 s (19 atoms, 81 k-points) to 17 s (38 atoms, 64 k-points) on 16 vCPUs, summing to 68 s.", "r²SCAN single point with band energies, 2 runs (19 atoms, 160 k-points, spin-polarised): 33 s (bands at 15 k-points) and 79 s (bands at 78 k-points) on 4 vCPUs (Intel Xeon 6975P-C).", "r²SCAN single point with band energies (19 atoms, 160 k-points, bands at 25 k-points, spin-polarised): 19 s on 16 vCPUs (AMD EPYC).", "Together these used 57 vCPU-minutes."]}}